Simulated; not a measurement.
{"formula": "Hg2(HF2)F3", "space_group": "Cmcm", "property": "orbital make-up of the electronic states", "method": {"name": "r²SCAN, with Löwdin's projections of the states", "program": "our DFT code", "known_error": "In our tests on 61 crystals, our DFT code and VASP agreed within 0.05 eV on a centre and 1 point on a share nine times in ten, but another choice of orbitals often changes a share by 10 to 60% of itself, and typically moves a centre by 0.1 eV, or by 0.3 for an early metal's d and 0.7 for a metal's p."}, "notes": ["Our DFT code projects the states on free atoms' orbitals, made orthogonal by Löwdin's method, and our own script averages over energy, so counts and shares are approximate.", "A shell's centre is the mean energy of the middle 80% of its filled states, over all its element's atoms, and its marks are the means around their 10% and 90% points. Its count includes its share of the bonds, so a formally empty shell has one too.", "What a shell has below the lowest energy that is counted, as in the 2s bands of N, O and F, is left out, so its count can be short.", "Energies are from the valence-band top, and states are counted down to −12 eV, or −17 for Hg 5d. A shell may have gaps between its marks, so its centre is a mean and needn't be a level. Weight in a distant band can pull a mark far out, and the centre too.", "The shares of the highest filled and the lowest empty state are means over any states that are degenerate with them. Those within 0.3 eV can differ, since a flatter band nearby can outweigh that state.", "These states are calculated without spin–orbit coupling, which would split Hg 5d.", "The remaining notes are on the crystal's structure and ground state.", "The gap of a halide in r²SCAN is typically 25 to 35% too narrow, by our tests.", "With spin–orbit coupling a gap in r²SCAN is usually too narrow, so it needn't be nearer the real one than the gap without."], "caution": "Some of these results are doubtful; see the notes after them.", "values": {"filled_shells": {"Hg 5d": {"electrons_per_atom": 9.9, "centre_eV": -4.02, "lower_mark_eV": -5.5, "upper_mark_eV": -1.4}, "H 1s": {"electrons_per_atom": 0.2, "centre_eV": -7.37, "lower_mark_eV": -7.8, "upper_mark_eV": -4.8}, "F 2p": {"electrons_per_atom": 5.7, "centre_eV": -2.85, "lower_mark_eV": -5.7, "upper_mark_eV": -1.1}}, "shares_within_0.3_eV_of_the_valence_band_top_percent": {"F 2p": 62, "Hg 5d": 37, "the rest": 1}, "shares_within_0.3_eV_of_the_conduction_band_bottom_percent": {"F 2p": 7, "H 1s": 3, "the rest": 89}, "shares_of_the_highest_filled_state_percent": {"F 2p": 62, "Hg 5d": 37, "the rest": 1}, "shares_of_the_lowest_empty_state_percent": {"F 2p": 5, "H 1s": 3, "the rest": 92}}, "structure": {"cell": {"a": 4.367, "b": 13.132, "c": 9.999}, "sites": [["Hg", "8f", 0, 0.1444, 0.0408], ["H", "4c", 0, 0.9668, 0.25], ["F", "4c", 0, 0.1909, 0.25], ["F", "8f", 0, 0.0293, 0.6363], ["F", "8f", 0, 0.3256, 0.5026]], "relaxed_in": "r²SCAN", "starting_structure": "a calculated one from the Alexandria database"}, "ground_state": {"method": "r²SCAN", "program": "our DFT code", "energy_above_hull_meV_per_atom": 101, "magnetic_order": "none"}, "notes_on_the_results": {"notes": ["The rest of the states lies in shells that aren't named, such as most elements' outer s, or in no orbital, as between the atoms. At the conduction-band bottom it is so large that the named shells are a poor description. Most metals' empty p shells aren't projected on, so their neighbours' counts and shares take in part of that weight."]}, "run_times": {"this_property": ["Our DFT code, r²SCAN single point with density of states (16 atoms, 108 k-points, 1,176-point k-mesh for the density of states): 28 s on 16 vCPUs (Intel Xeon)."]}}